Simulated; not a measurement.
{"formula": "Cu2PS5", "space_group": "P1", "property": "electric field gradients and quadrupole couplings", "method": {"name": "r²SCAN+rVV10", "program": "dft", "known_error": "In our tests on 74 crystals, none a known magnet or with a U, 83 quadrupole couplings lay typically 10% from the measured ones, but small ones can be far off, and in four salts with nearly degenerate d orbitals Fe's Mössbauer splittings were mostly 1.6 to 3 times too large."}, "notes": ["The gradients are for atoms at rest. Vzz is the tensor's principal value of largest size. A coupling is the size of eQVzz/h, for the isotope's tabulated quadrupole moment Q (Stone, IAEA, INDC(NDS)-0833, 2021). A site's number counts its element's sites in the structure's order.", "The gradients are those of the magnetic state, whose order, uneven filling of the orbitals or slight distortion can give a site a gradient or an asymmetry that the structure's symmetry forbids. Where it makes a site's atoms differ, the largest is given. An NQR line leaves out the hyperfine field of that order, which would split it.", "The remaining notes are on the crystal's structure and ground state.", "r²SCAN+rVV10 can choose the wrong magnetic order, or give one to a crystal that really has none."], "caution": "Some of these results are doubtful; see the notes after them.", "values": {"sites": {"Cu1": {"Vzz_1e21_V_per_m2": -3.75, "asymmetry": 0.65, "Vzz_axis": "at 26° to its shortest bond (to S)", "isotope": "63Cu", "quadrupole_coupling_size_MHz": 19.9, "highest_NQR_line_MHz": 10.7}, "Cu2": {"Vzz_1e21_V_per_m2": -5.2, "asymmetry": 0.64, "Vzz_axis": "at 73° to its shortest bond (to S)", "isotope": "63Cu", "quadrupole_coupling_size_MHz": 27.6, "highest_NQR_line_MHz": 14.7}, "P": {"Vzz_1e21_V_per_m2": 2.45, "asymmetry": 0.59}, "S1": {"Vzz_1e21_V_per_m2": 17.0, "asymmetry": 0.52, "isotope": "33S", "quadrupole_coupling_size_MHz": 28.5, "highest_NQR_line_MHz": 14.9}, "S2": {"Vzz_1e21_V_per_m2": 23.9, "asymmetry": 0.26, "isotope": "33S", "quadrupole_coupling_size_MHz": 40.1, "highest_NQR_line_MHz": 20.3}, "S3": {"Vzz_1e21_V_per_m2": -21.6, "asymmetry": 0.61, "isotope": "33S", "quadrupole_coupling_size_MHz": 36.2, "highest_NQR_line_MHz": 19.2}, "S4": {"Vzz_1e21_V_per_m2": 16.0, "asymmetry": 0.41, "isotope": "33S", "quadrupole_coupling_size_MHz": 26.8, "highest_NQR_line_MHz": 13.8}, "S5": {"Vzz_1e21_V_per_m2": -15.6, "asymmetry": 0.96, "isotope": "33S", "quadrupole_coupling_size_MHz": 26.3, "highest_NQR_line_MHz": 15.0}}}, "structure": {"cell": {"a": 4.888, "b": 5.995, "c": 6.19, "alpha": 97.47, "beta": 105.74, "gamma": 108.43}, "sites": [["Cu", "1a", 0, 0, 0], ["Cu", "1a", 0.1512, 0.6186, 0.3751], ["P", "1a", 0.16, 0.5348, 0.8255], ["S", "1a", 0.2249, 0.3359, 0.575], ["S", "1a", 0.398, 0.9554, 0.2748], ["S", "1a", 0.589, 0.7639, 0.0978], ["S", "1a", 0.9129, 0.3469, 0.0097], ["S", "1a", 0.9875, 0.7664, 0.6772]], "relaxed_in": "r²SCAN+rVV10", "starting_structure": "a calculated one from the Alexandria database"}, "ground_state": {"method": "r²SCAN+rVV10", "program": "dft", "energy_above_hull_meV_per_atom": 88, "magnetic_order": "antiferromagnetic"}, "notes_on_the_results": {"notes": ["By Löwdin's projections, Cu1's d orbitals hold 9.73 electrons, and dxy + dx²−y² − (dxz + dyz)/2 − dz² is 0.00, with z along the axis of Vzz; Cu2's d orbitals hold 9.62 electrons, and dxy + dx²−y² − (dxz + dyz)/2 − dz² is −0.27, with z along the axis of Vzz. These counts move charge from anions to cations, so they compare only between sites with like neighbours, and to about 0.03 electron. A positive imbalance makes Vzz more positive, but uneven p orbitals, which aren't counted, often outweigh it.", "Where the asymmetry is near 1, Vzz's sign and axis say little.", "The remaining notes are on the crystal's structure and ground state.", "The crystal's relaxation moved far from the starting structure.", "The crystal's strongest bonds, judged by their lengths, formed layers before its relaxation, and now form a three-dimensional network.", "In r²SCAN+rVV10, a gap as narrow as this crystal's is often half the real one, or less."]}, "run_times": {"this_property": ["r²SCAN+rVV10 single point with electric field gradients (16 atoms, 120 k-points, spin-polarised): 90 s on 16 vCPUs (AMD EPYC).", "r²SCAN+rVV10 single point (16 atoms, 120 k-points, spin-polarised): 1.8 min on 16 vCPUs (AMD EPYC).", "Together these used 53 vCPU-minutes."]}}